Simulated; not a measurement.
{"step": "CH2CHCH2O* + O* → CH2CHCHO* + OH*", "face": "Cu(111)", "about": "Part of a network of reactions for the thermal atomic layer deposition of Cu on itself. The slab was cut from the crystal at rev-vdW-DF2's lattice (a = 3.608 Å), and is 6.2 Å thick, with its lowest 50% of atoms held. In rev-vdW-DF2's tests of this slab with Cl, CO and an adatom, a finer k-mesh than the energies' moved an energy of adsorption by up to 0.02 eV (1.4%), a wider cell (where the site was the same) by 0.03 eV (2.2%), and more held layers by 0.04 eV (3.0%), where the percentages are of those energies' mean size.", "method": "Plane-wave PAW DFT in our DFT code. rev-vdW-DF2 made the structures and vibrations, from starts that learned potentials proposed, and r²SCAN+rVV10, optB88-vdW and RPBE are single points on those structures. optB88-vdW is close kin to rev-vdW-DF2, so their agreement shows little, and RPBE has no dispersion, so it binds large fragments too weakly. A star marks what is adsorbed. Each fragment is alone in its cell on a clean face, where a film that grows is crowded and rough. Energies are electronic, with no zero-point energy unless they say so. The slab is Cu64, with its lowest 32 atoms held, in a cell of 0.90 nm² by 22.5 Å, with a dipole correction. Its k-mesh is 2×2 shifted for structures and 4×4 shifted for energies, which are extrapolated from a Gaussian smearing of 0.2 eV. Each energy had a search for lower electronic states. rev-vdW-DF2's also tested for a magnet, and the other methods have spin only where it found one. Wavenumbers are with the slab held still, so by the reduced mass the stretch of a bond to one of its atoms is too low, by up to about half where that atom is much the lighter. Reactants and products are each at their lowest found, and apart, from runs that aren't among those timed here. Atoms count as bonded within 1.22 times the sum of their covalent radii plus 0.1 Å, and hollows of different stacking aren't told apart.", "search": "The learned potential PET-MAD began 18 scans and 40 guesses with the bonds half made, and refined the lowest, which it also tried at 24 other places. Another learned potential climbed from 32 copies of the lowest tops. DFT tried 3 of the lowest paths, and a lower one may exist. Moves between sites and conformers are taken to be faster than the step. One calculator jumped between all these structures, which is the likely cause of any warning on its trajectory's energy.", "known_errors": ["Against 15 barriers of small molecules on Ru, Rh, Ir and NiAl, derived from measurements (three are those of functionals that match molecular beams, one of them RPBE), the mean absolute error was 0.41 eV (46% of the mean size) in rev-vdW-DF2, 0.50 (55%) in r²SCAN+rVV10, 0.35 (39%) in optB88-vdW and 0.16 (18%) in RPBE. On average rev-vdW-DF2 put the 7 from the gas 0.56 eV (77%) too low, the 5 splittings on the surface 0.29 eV (31%) too low and the 3 recombinations 0.28 eV (22%) too high. In rev-vdW-DF2, 29 differences between them of over 0.2 eV (0.87 on average) were 58% off, and 86% had the right sign. So rev-vdW-DF2 missed our pass mark (0.2 eV and 25%, with differences under 50% off and 85% right in sign). RPBE met it. Trends between faces are barely tested. No measured case had a halogen, a precursor or a large ligand, or was on Mo or a silicide.", "A random 162 steps were searched again on PET-MAD alone, about three times as hard and from another seed. In rev-vdW-DF2 its top was over 0.1 eV lower (about 14% of a typical barrier) in 24, and that much higher in 11. Only 10 of the lower ones were converged saddles that lead to the products, and those were at most 0.5 eV lower.", "As a test of the program alone, VASP made r²SCAN+rVV10 single points on the same structures for 1099 steps of smaller fragments without spin. Its barriers differed from our DFT code's by a mean 0.004 eV (0.6% of their mean size), and by at most 0.03."], "outcome": "The top is a saddle that was converged on DFT's forces, with a negative curvature along its mode. DFT relaxations from its two sides gave the structures before and after it. Those could stop at 0.05 eV/Å, so either may be a shelf and no true minimum.", "top_above_the_reactants_eV": {"rev-vdW-DF2": 0.75, "r²SCAN+rVV10": 0.88, "optB88-vdW": 0.78, "RPBE": 0.73, "range": "0.15 eV, 19% of their mean size (0.13 eV without RPBE)"}, "reaction_energy_eV": {"rev-vdW-DF2": -0.39, "r²SCAN+rVV10": -0.45, "optB88-vdW": -0.31, "RPBE": -0.29, "range": "0.16 eV, 44% of their mean size (0.14 eV without RPBE)", "signs": "agree"}, "rates": {"about": "By transition-state theory, at kT/h over the highest in free energy of the top and the two sides, with no tunnelling, diffusion or count of equivalent paths. Where two fragments meet, a constant is per site, and is to be multiplied by both coverages. The adsorbate's atoms vibrate harmonically on a rigid slab, with imaginary modes and those under 50 cm⁻¹ raised to that, which understates the entropy of what is loosely bound.", "°C": [200, 300, 400], "forward": {"rev-vdW-DF2_zero_point_change_to_the_top_eV": -0.17, "rev-vdW-DF2_prefactor_over_the_top_at_300_°C_per_s": "2.9e+12", "log10_rate_constant_per_s": {"rev-vdW-DF2": [6.3, 7.4, 8.2], "r²SCAN+rVV10": [4.9, 6.2, 7.2], "optB88-vdW": [5.9, 7.1, 7.9], "RPBE": [6.4, 7.5, 8.3], "range": [1.5, 1.3, 1.1], "range_without_RPBE": [1.4, 1.2, 1.0]}}, "backward": {"rev-vdW-DF2_zero_point_change_to_the_top_eV": -0.11, "rev-vdW-DF2_prefactor_over_the_top_at_300_°C_per_s": "2.1e+12", "log10_rate_constant_per_s": {"rev-vdW-DF2": [1.4, 3.3, 4.6], "r²SCAN+rVV10": [-0.6, 1.6, 3.2], "optB88-vdW": [1.8, 3.7, 4.9], "RPBE": [2.6, 4.3, 5.4], "range": [3.2, 2.7, 2.2], "range_without_RPBE": [2.4, 2.1, 1.7]}}}, "in_rev-vdW-DF2": {"apart": {"CH2CHCH2O*": "O to 3 Cu", "O*": "O to 3 Cu", "CH2CHCHO*": "C to 1 Cu (×2); O to 2 Cu", "OH*": "O to 3 Cu"}, "along_the_path": {"before": {"eV_against_the_top_on_the_structures_mesh": -0.57, "parting_C6–H8_Å": 1.1, "forming_H8–O10_Å": 2.86, "bonded": "O to 3 Cu (×2)"}, "top": {"eV_against_the_top_on_the_structures_mesh": 0.0, "parting_C6–H8_Å": 1.3, "forming_H8–O10_Å": 1.33, "bonded": "C to 1 Cu; O to 2 Cu; O to 3 Cu"}, "after": {"eV_against_the_top_on_the_structures_mesh": -1.05, "parting_C6–H8_Å": 3.18, "forming_H8–O10_Å": 0.97, "bonded": "C to 3 Cu; C to 1 Cu; O to 1 Cu; O to 3 Cu"}}, "at_the_top": {"bonds_to_the_slab_Å": {"C1–Cu(s)": [2.24], "O9–Cu(s)": [2.02, 2.08], "O10–Cu(s)": [1.93, 1.96, 1.96]}, "own_bonds_Å": {"C1–C4": 1.39, "C4–C6": 1.43, "C6–H8": 1.3, "C6–O9": 1.38}, "bader_charge_e": -1.35, "bader_charges_e": {"C1": -0.16, "C4": -0.02, "C6": 0.42, "O9": -1.08, "O10": -1.0}, "work_function_eV": {"clean": 5.02, "with_it": 4.48}, "d_band_centre_of_the_bonded_atoms_when_clean_eV": -2.44, "largest_move_of_a_slab_atom_Å": 0.18, "wavenumbers_cm-1": "1159i 92 94 156 182 239 268 323 334 358 433 581 671 701 803 870 917 972 1012 1120 1200 1228 1282 1324 1386 1485 2926 2931 3034 3085", "structure_Å": "C1 0.00 0.00 2.34; H2 0.92 -0.46 2.71; H3 -0.79 -0.71 2.04; C4 -0.43 1.18 2.92; H5 0.25 1.70 3.62; C6 -1.63 1.90 2.62; H7 -2.15 2.37 3.47; H8 -1.11 2.98 2.11; O9 -2.49 1.40 1.66; O10 -0.77 3.89 1.20; Cu(s) 0.55 0.26 0.18; Cu(s) -2.04 0.23 0.06; Cu(s) -3.36 2.47 0.11; Cu(s) 0.61 4.73 0.09; Cu(s) -0.67 2.46 -0.14; Cu(s) -2.09 4.72 0.07"}}, "run_times": ["a search for a fragment's poses with the learned potential PET-MAD (73 atoms): 531 s on 16 vCPUs (AMD EPYC).", "a search for a step's saddles with the learned potential PET-MAD (74 atoms): 2,988 s on 16 vCPUs (Intel Xeon).", "rev-vdW-DF2 search for a saddle and its ends in our DFT code, with the learned potential PET-MAD choosing the steps (74 atoms): 1,834 s on 16 vCPUs (Intel Xeon).", "rev-vdW-DF2 relaxation of a slab in our DFT code (64 atoms): 33 s on 16 vCPUs (AMD EPYC).", "rev-vdW-DF2 single point on a slab in our DFT code, with a search for lower electronic states, 3 runs (64 to 74 atoms): 61 to 416 s each on 16 vCPUs (AMD EPYC, Intel Xeon).", "r²SCAN+rVV10 single point on a slab in our DFT code, with a search for lower electronic states, 2 runs (64 to 74 atoms): 156 to 345 s each on 16 vCPUs (AMD EPYC).", "optB88-vdW single point on a slab in our DFT code, with a search for lower electronic states, 2 runs (64 to 74 atoms): 51 to 106 s each on 16 vCPUs (AMD EPYC, Intel Xeon).", "RPBE single point on a slab in our DFT code, with a search for lower electronic states, 2 runs (64 to 74 atoms): 42 to 126 s each on 16 vCPUs (AMD EPYC, Intel Xeon).", "searches for saddles and their ends with a learned potential, and not DFT (74 atoms): 16 s on one shared H100.", "rev-vdW-DF2 force constants of an adsorbate by finite differences in our DFT code, 2 runs (74 atoms): 476 to 1,189 s each on 16 vCPUs (AMD EPYC, Intel Xeon)."]}